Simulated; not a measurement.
{"formula": "NaMnP2O7", "space_group": "P2_1", "property": "orbital make-up of the electronic states", "method": {"name": "r²SCAN+U (U = 1.7 eV on Mn), with Löwdin's projections of the states", "program": "our DFT code", "known_error": "In our tests on eleven compounds of Cr to Ni, VASP's U, which acts on other orbitals than our DFT code's, gave the d states 1 to 9 points more of the valence edge, in one made the lowest empty state another band's, and moved the d states' centre up by up to 0.4 eV and the anion's p down by up to 0.6 in the five where those were compared, while another choice of orbitals often changes a share by 10 to 60% of itself."}, "notes": ["Our DFT code projects the states on free atoms' orbitals, made orthogonal by Löwdin's method, and our own script averages over energy, so counts and shares are approximate.", "A shell's centre is the mean energy of the middle 80% of its filled states, over all its element's atoms, and its marks are the means around their 10% and 90% points. Its count includes its share of the bonds, so a formally empty shell has one too.", "What a shell has below the lowest energy that is counted, as in the 2s bands of N, O and F, is left out, so its count can be short.", "Energies are from the valence-band top, and states are counted down to −12 eV. A shell may have gaps between its marks, so its centre is a mean and needn't be a level. Weight in a distant band can pull a mark far out, and the centre too.", "The U lowers the filled states of the shell that it acts on and raises the empty ones, so these figures depend on its size.", "The shares of the highest filled and the lowest empty state are means over any states that are degenerate with them. Those within 0.3 eV can differ, since a flatter band nearby can outweigh that state.", "The rest of the states lies in shells that aren't named, such as most elements' outer s, or in no orbital, as between the atoms. Most metals' empty p shells aren't projected on, so their neighbours' counts and shares take in part of that weight.", "The remaining notes are on the crystal's structure and ground state.", "In our tests on oxides, the gap in r²SCAN with a U missed measured ones by 0.5 eV on average, and was about as often too wide as too narrow.", "r²SCAN+U can choose the wrong magnetic order, or give one to a crystal that really has none."], "caution": "The crystal's structure or ground state is in some doubt; see the notes after the results.", "structure": {"cell": {"a": 4.744, "b": 8.209, "c": 7.227, "beta": 109.67}, "sites": [["Na", "2a", 0.01, 0, 0.2465], ["Mn", "2a", 0.0101, 0.4201, 0.2293], ["P", "2a", 0.4036, 0.2275, 0.0149], ["P", "2a", 0.403, 0.1456, 0.6181], ["O", "2a", 0.2228, 0.3695, 0.0519], ["O", "2a", 0.215, 0.9912, 0.6076], ["O", "2a", 0.2647, 0.6062, 0.3255], ["O", "2a", 0.2633, 0.7377, 0.8661], ["O", "2a", 0.2802, 0.0612, 0.0271], ["O", "2a", 0.2882, 0.2411, 0.4313], ["O", "2a", 0.3652, 0.2632, 0.7866]], "relaxed_in": "r²SCAN+U (U = 1.7 eV on Mn)", "starting_structure": "a calculated one from the Open Quantum Materials Database"}, "values": {"filled_shells": {"Mn 3d": {"electrons_per_atom": 4.8, "centre_eV": -3.61, "lower_mark_eV": -6.3, "upper_mark_eV": -1.0}, "P 3p": {"electrons_per_atom": 1.1, "centre_eV": -5.91, "lower_mark_eV": -9.3, "upper_mark_eV": -2.8}, "O 2p": {"electrons_per_atom": 5.1, "centre_eV": -3.59, "lower_mark_eV": -7.3, "upper_mark_eV": -1.2}}, "shares_within_0.3_eV_of_the_valence_band_top_percent": {"O 2p": 55, "Mn 3d": 38, "P 3p": 1, "the rest": 5}, "shares_within_0.3_eV_of_the_conduction_band_bottom_percent": {"Mn 3d": 57, "O 2p": 33, "P 3p": 2, "the rest": 8}, "shares_of_the_highest_filled_state_percent": {"O 2p": 54, "Mn 3d": 40, "P 3p": 1, "the rest": 5}, "shares_of_the_lowest_empty_state_percent": {"Mn 3d": 59, "O 2p": 29, "P 3p": 3, "the rest": 9}, "other_spins_edge_below_the_valence_band_top_eV": 0.79, "other_spins_edge_above_the_conduction_band_bottom_eV": 2.18, "top_and_bottom_have_opposite_spins": false}, "ground_state": {"method": "r²SCAN+U", "program": "our DFT code", "energy_above_hull_meV_per_atom": 0, "magnetic_order": "ferromagnetic"}, "notes_on_the_results": {"notes": ["The remaining notes are on the crystal's structure and ground state.", "The electrons with a U may settle in several states, and this is the lowest that a search found in this cell."]}, "run_times": {"this_property": ["Our DFT code, r²SCAN+U single point with density of states (22 atoms, 72 k-points, 728-point k-mesh for the density of states, spin-polarised): 5.2 min on 16 vCPUs (Intel Xeon)."]}}